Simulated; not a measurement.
{"formula": "SrCuScSe3", "space_group": "P2_1/m", "property": "relaxed structure and formation energy", "method": {"name": "r²SCAN", "program": "dft", "known_error": "On compounds other than oxides and halides in our tests, it missed measured formation enthalpies by 0.06 eV per atom and volumes by 1.6% on average. Its competing phases and elements may have used any of our builds. Put on one zero, their energies agreed within 0.13 meV per atom in nine of ten, but about one magnetic run in fifty ended in another state."}, "notes": ["A learned potential took the relaxation's first steps, and DFT finished it. No distortion of lower symmetry was looked for, except any that an order of spins or orbitals brings, so the crystal may be unstable against one.", "The hull is built from a list of measured and predicted phases of these elements, in the same method. Most of those were relaxed by a learned potential and then loosely by DFT, which in a few left the potential's cell as it was.", "In our tests the cohesive energies of 22 transition metals missed by 0.4 eV per atom on average, and a compound carries its elements' errors in proportion.", "A label such as Se1 counts that element's sites, in the structure's order.", "r²SCAN puts Cu's and Ag's filled d levels too high, so such a compound's gap is typically 0.6 to 1.1 eV too narrow, and can close."], "caution": "Some of these results are doubtful; see the notes after them.", "values": {"formation_energy_eV_per_atom": -1.687, "energy_above_hull_meV_per_atom": 6, "cohesive_energy_eV_per_atom": 4.57, "band_gap_eV": 0.63, "gap_is_direct": false, "least_direct_gap_eV": 0.66, "density_g_per_cm3": 5.09, "volume_Å3_per_atom": 23.53, "magnetic_order": "none", "dimensions_of_bonding": 3, "is_polar": false, "nearest_neighbours_Å": {"Cu–Se": 2.45, "Sc–Se": 2.68, "Sr–Se": 3.11}, "neighbours": {"Sr": "7 Se (2 at 3.11, 4 at 3.15 and 1 at 3.29 Å)", "Cu": "4 Se (1 at 2.45, 2 at 2.49 and 1 at 2.52 Å), 2 Cu at 2.63 Å and 2 Sc at 3.27 Å [CuSe₄ tetrahedron, angles 102 to 117°]", "Sc": "6 Se at 2.68 to 2.75 Å and 2 Cu at 3.27 Å [ScSe₆ octahedron, angles 86 to 95°]", "Se1": "1 Cu at 2.45 Å, 2 Sc at 2.73 Å and 3 Sr (2 at 3.15 and 1 at 3.29 Å)", "Se2": "3 Sc (2 at 2.74 and 1 at 2.75 Å) and 2 Sr at 3.11 Å", "Se3": "3 Cu (2 at 2.49 and 1 at 2.52 Å), 1 Sc at 2.68 Å and 2 Sr at 3.15 Å"}, "shortest_distances_of_other_pairs_Å": {"Sr–Cu": 3.42, "Sr–Sr": 3.97, "Sc–Sc": 3.97}, "lowest_mixture_of_other_formulas": [{"formula": "SrSc2Se4", "space_group": "Pnma", "share_of_atoms": 0.583, "formation_energy_eV_per_atom": -2.106, "structure_is_by_analogy": true}, {"formula": "Cu3Se2", "space_group": "P-42_1m", "share_of_atoms": 0.208, "formation_energy_eV_per_atom": -0.191, "structure_is_from": "the Materials Project"}, {"formula": "SrSe", "space_group": "Fm-3m", "share_of_atoms": 0.167, "formation_energy_eV_per_atom": -2.376, "structure_is_from": "the Materials Project"}, {"formula": "Cu", "share_of_atoms": 0.042}], "energy_above_that_mixture_meV_per_atom": -23}, "structure": {"cell": {"a": 8.25, "b": 3.975, "c": 8.936, "beta": 105.5}, "sites": [["Sr", "2e", 0.1986, 0.25, 0.2465], ["Cu", "2e", 0.0796, 0.25, 0.5853], ["Sc", "2e", 0.676, 0.25, 0.1618], ["Se", "2e", 0.1067, 0.25, 0.8649], ["Se", "2e", 0.5533, 0.25, 0.8432], ["Se", "2e", 0.7656, 0.25, 0.4726]], "relaxed_in": "r²SCAN", "before_relaxation": {"source": "a calculated one from the Open Quantum Materials Database", "space_group": "P2_1/m", "cell": {"a": 8.238, "b": 3.987, "c": 8.98, "beta": 105.63}, "sites": [["Sr", "2e", 0.2004, 0.25, 0.2485], ["Cu", "2e", 0.0814, 0.25, 0.5885], ["Sc", "2e", 0.6773, 0.25, 0.1613], ["Se", "2e", 0.1046, 0.25, 0.867], ["Se", "2e", 0.553, 0.25, 0.8435], ["Se", "2e", 0.7623, 0.25, 0.4715]]}}, "notes_on_the_results": {"notes": ["With a gap as narrow as this crystal's, r²SCAN can put the wrong valley lowest, as it does in Ge.", "Through its 7 Se, Sr shares faces with 2 Sr, edges with 2 Sr, 3 Cu and 4 Sc, and corners with 3 Cu and 6 Sc. Through its 4 Se, Cu shares edges with 3 Sr, 2 Cu and 2 Sc, and corners with 3 Sr, 2 Cu (Cu–Se–Cu 106°) and 1 Sc. Through its 6 Se, Sc shares edges with 4 Sr, 2 Cu and 4 Sc, and corners with 6 Sr and 1 Cu.", "The formation energy is relative to fcc Sr (ferromagnetic in r²SCAN, unlike the real metal; the moments lower that metal by about 8 meV per Sr atom), fcc Cu, hcp Sc (ferromagnetic in r²SCAN, unlike the real metal; the moments lower that metal by about 40 meV per Sc atom) and trigonal Se.", "The crystal lies 6 meV per atom above another structure of this formula, one from OQMD in space group Cmcm. That structure has a formation energy of −1.692 eV per atom and 22.7 Å³ per atom, and is listed with 24 atoms in its primitive cell. On its own mesh of k-points, that structure's gap is 0.9 eV in r²SCAN (a full calculation, which looks between those k-points, may find it up to 1 eV narrower, or closed).", "No moments survive from a start with parallel spins.", "The band gap is indirect, from Γ to the zone-boundary point k = (0, 0, 0.5). The least direct gap lies at Γ. Here k is in the reciprocal axes of the conventional cell."]}, "run_times": {"relaxation_and_ground_state": ["The learned potential PET-MAD, first guess at the structure, which DFT may not use (12 atoms): 14 s on 4 vCPUs (Intel Xeon).", "r²SCAN single point, 2 runs (12 atoms): 21 s (36 k-points, spin-polarised) and 28 s (144 k-points) on 4 vCPUs (AMD EPYC).", "r²SCAN single point (12 atoms, 192 k-points): 11 s on 16 vCPUs (AMD EPYC).", "r²SCAN relaxation (12 atoms, 72 k-points, 5 steps): 10 s on 16 vCPUs (AMD EPYC).", "r²SCAN single point with band energies (12 atoms, 80 k-points, bands at 153 k-points): 17 s on 16 vCPUs (AMD EPYC).", "r²SCAN single point with band energies, 2 runs (12 atoms, 80 k-points): 20 s (bands at 21 k-points) and 20 s (bands at 11 k-points) on 4 vCPUs (AMD EPYC).", "Together these used 17 vCPU-minutes."]}}